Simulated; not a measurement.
{"formula": "CrBr3", "space_group": "R-3", "property": "the electronic and static permittivities, Born charges and optical vibrations at Γ", "method": {"name": "the dielectric response, starting from the crystal as relaxed in HSE06", "program": "our DFT code", "run_in": "HSE06", "as_run": ["Our DFT code calculated the response to a field and the vibrations at Γ by perturbation theory in HSE06, for the relaxed crystal, in its magnetic order. The force constants come from a coarser k-mesh than usual, on which soft polar vibrations come out too soft."], "by_quantity": ["birefringence: HSE06, of the electrons alone, at long wavelengths; in size", "refractive index: HSE06, of the electrons alone, at long wavelengths"], "in_general": "Perturbation theory gives the electronic permittivity and, except in most magnets, the Born charges. Where it can't take the ground state's functional, another stands in. Harmonic vibrations give the ions' part. Against measurements, r²SCAN's electronic permittivity was typically 5% off (HSE06's 2%), at worst 31% high or 66% low, and the top frequency 3%. Across 120 crystals, r²SCAN's static permittivity was typically 4% off below 20, and 21% above. Our DFT code gives the electrons' response and force constants. A repeat uses VASP. Our own scripts take slopes where runs give only forces or Berry phases, impose symmetry and sum rules, find the modes, and apply Gonze and Lee's formulas.", "caveats": ["It is sometimes given in P3, a subgroup of this structure's R-3."]}, "notes": ["Our DFT code calculated the response to a field and the vibrations at Γ by perturbation theory in HSE06, for the relaxed crystal, in its magnetic order. The force constants come from a coarser k-mesh than usual, on which soft polar vibrations come out too soft."], "caution": "Some of these results are doubtful; see the notes after them.", "structure": {"cell": {"a": 6.404, "c": 21.108}, "sites": [["Cr", "6c", 0, 0, 0.1667], ["Br", "18f", -0.0248, 0.3086, 0.0989]], "relaxed_in": "HSE06", "starting_structure": "a measured one from the Crystallography Open Database"}, "values": {"electronic_permittivity": 3.72, "static_permittivity": 4.7, "refractive_index": 1.929, "birefringence": 0.397, "lowest_optical_vibration_at_Γ_in_cm⁻¹": 68, "highest_vibration_at_Γ_without_the_longitudinal_shift_in_cm⁻¹": 312, "highest_vibration_at_Γ_with_the_longitudinal_shift_in_cm⁻¹": 318}, "notes_on_the_results": {"notes": ["Electronic permittivity ε∞, with the ions held: 4.21 in the plane of a and b and 2.74 along c, with a mean of 3.72. Well below the gap and above the vibrations, the mean gives a refractive index of 1.929, and the birefringence is 0.397, with the lower index for a field along c.", "Born charges in e, as means over directions: Cr +2.34 (principal values +1.06, +2.98 and +2.98), Br −0.78 (principal values −1.60, −0.68 and −0.06).", "Static permittivity, with the ions free and the cell held: 5.66 in the plane of a and b and 2.87 along c, with a mean of 4.73. Of the 1.01 that the ions add to the mean, 0.89 comes from the vibration at 253 cm⁻¹ (kinetic energy 78% Cr and 22% Br) and 0.08 from that at 154 cm⁻¹ (100% Br). The polar vibrations' mean frequency, weighted by what each adds and taken over inverse squares, is 239 cm⁻¹. That leaves out those under 154 cm⁻¹, which together add only 0.01.", "Optical vibrations at Γ, without the longitudinal shift, in cm⁻¹: 68 (×2), 76*, 97, 104* (×2), 118, 139 (×2), 149 (×2), 154* (×2), 178, 180*, 236, 253* (×2), 275 (×2), 312*. Those marked * are infrared-active. The lowest one's kinetic energy is 100% Br, and the highest one's 80% Cr and 20% Br. With the field that a long polar wave brings, the highest frequency in any direction is 318 cm⁻¹."], "on_the_method": {"caveats": ["Its layers, chains or molecules are all but unbound in this functional, so its volume probably depends on where the relaxation stopped."]}}, "run_times": {"this_calculation": ["Our DFT code, HSE06 DFPT Γ-point phonons with their ground state (8 atoms, 16 k-points, spin-polarised): 7.5 min on 16 vCPUs (AMD EPYC).", "Our DFT code, HSE06 single point (8 atoms, 25 k-points, spin-polarised): 8 s on 16 vCPUs (Intel Xeon).", "Our DFT code, HSE06 DFPT permittivity and Born charges with their ground state (8 atoms, 25 k-points, 36-point k-mesh for the field's response in a reduced basis, 144-point k-mesh for the sum of the electric susceptibility, 2×2×2 k-mesh for the exact exchange in that response, spin-polarised): 34 min on 32 vCPUs (AMD EPYC).", "Together these used 20 vCPU-hours."]}}